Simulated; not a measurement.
{"series": "Monolayers with Mn on the site of a cation", "what_changes": "the host", "about": "These values are gathered from the members' own records, and the series may have further members that aren't given here. A pair of members is compared in the methods that have both. The methods disagree on it if two put it in opposite orders, each by more than any stated margin, and it's otherwise too close to tell if one is within that margin. Signs are counted likewise. A percentage is null where the mean size is within the margin. Agreement between methods doesn't show that they're right.", "quantities": [{"quantity": "the neutral defect's formation energy, with every element from its own phase, in eV", "methods_and_checks": ["Plane-wave DFT, of single defects or pairs in free-standing monolayers, in cells of 72 to 252 sites at Γ, with no spin–orbit coupling. Each charge's lowest shape and spin was searched for, and charged cells are corrected to a lone defect. HSE06, r²SCAN+rVV10 and rev-vdW-DF2 are relaxed on their own lattices. The screened hybrid, whose exact exchange follows the sheet's screening, is a single point on HSE06's structure. X_Y is X on a site of Y, v a vacancy, ad an adatom and i an interstitial. The levels missed their lab check, by about 15% of the gap against 12 that were measured on substrates, and ordered those no better than chance. HSE06's type of doping was right in 24 of 26 cases. No formation energy was checked against a measurement."], "members": [{"member": "Mn_W in WS₂", "note": "Its reservoir is a metal that HSE06 suits poorly.", "HSE06": 2.8, "r²SCAN+rVV10": 1.98, "rev-vdW-DF2": 1.81}, {"member": "Mn_W in WSe₂", "note": "Its reservoir is a metal that HSE06 suits poorly.", "HSE06": 2.01, "r²SCAN+rVV10": 1.37, "rev-vdW-DF2": 1.32}, {"member": "Mn_Mo in MoSe₂", "note": "Its reservoir is a metal that HSE06 suits poorly.", "HSE06": 2.29, "r²SCAN+rVV10": 1.67, "rev-vdW-DF2": 1.61}, {"member": "Mn_Mo in MoTe₂", "note": "Its reservoir is a metal that HSE06 suits poorly.", "HSE06": 1.22, "r²SCAN+rVV10": 0.88, "rev-vdW-DF2": 1.05}, {"member": "Mn_B in h-BN", "note": "Its reservoir is a metal that HSE06 suits poorly. The defect bends or strains the whole cell, so its energies depend on the cell's size, and a substrate would change them.", "HSE06": 5.32, "r²SCAN+rVV10": 5.25, "rev-vdW-DF2": 5.72}, {"member": "Mn_In in InSe", "note": "Its reservoir is a metal that HSE06 suits poorly.", "HSE06": 0.17, "r²SCAN+rVV10": 0.56, "rev-vdW-DF2": 1.23}, {"member": "Mn_Hf in HfS₂", "note": "Its reservoir is a metal that HSE06 suits poorly.", "HSE06": 3.81, "r²SCAN+rVV10": 3.45, "rev-vdW-DF2": 3.65}, {"member": "Mn_Zr in ZrS₂", "note": "Its reservoir is a metal that HSE06 suits poorly.", "HSE06": 3.89, "r²SCAN+rVV10": 3.56, "rev-vdW-DF2": 3.74}, {"member": "Mn_Hf in HfSe₂", "note": "Its reservoir is a metal that HSE06 suits poorly.", "HSE06": 3.18, "r²SCAN+rVV10": 2.92, "rev-vdW-DF2": 3.13}, {"member": "Mn_Zr in ZrSe₂", "note": "Its reservoir is a metal that HSE06 suits poorly.", "HSE06": 3.33, "r²SCAN+rVV10": 3.11, "rev-vdW-DF2": 3.3}, {"member": "Mn_Pt in PtSe₂", "note": "Its reservoir is a metal that HSE06 suits poorly.", "HSE06": -0.16, "r²SCAN+rVV10": -0.69, "rev-vdW-DF2": -0.02}, {"member": "Mn_Pt in PtS₂", "note": "Its reservoir is a metal that HSE06 suits poorly.", "HSE06": -0.41, "r²SCAN+rVV10": -1.01, "rev-vdW-DF2": -0.37}, {"member": "Mn_Sn in SnS₂", "note": "Its reservoir is a metal that HSE06 suits poorly.", "HSE06": -0.36, "r²SCAN+rVV10": -0.6, "rev-vdW-DF2": -0.15}, {"member": "Mn_Pd in PdSe₂", "note": "Its reservoir is a metal that HSE06 suits poorly.", "HSE06": -0.09, "r²SCAN+rVV10": 0.02, "rev-vdW-DF2": 1.11}, {"member": "Mn_Mo in MoSSe", "note": "Its reservoir is a metal that HSE06 suits poorly.", "HSE06": 2.61, "r²SCAN+rVV10": 1.89, "rev-vdW-DF2": 1.76}, {"member": "Mn_W in WSSe", "note": "Its reservoir is a metal that HSE06 suits poorly.", "HSE06": 2.36, "r²SCAN+rVV10": 1.67, "rev-vdW-DF2": 1.55}, {"member": "Mn_W in WTe₂", "note": "Its reservoir is a metal that HSE06 suits poorly.", "HSE06": 0.76, "r²SCAN+rVV10": 0.3, "rev-vdW-DF2": 0.52}], "agreement": {"margin": 0.1, "all methods": {"on_each_member's_sign": {"agree": 15, "disagree": 0, "too_close_to_tell": 2}, "on_each_pair's_order": {"agree": 125, "disagree": 3, "too_close_to_tell": 8}}, "r²SCAN+rVV10 against HSE06": {"on_each_member's_sign": {"agree": 16, "disagree": 0, "too_close_to_tell": 1}, "on_each_pair's_order": {"agree": 129, "disagree": 1, "too_close_to_tell": 6}, "mean_difference": -0.376, "mean_absolute_difference_as_percent_of_the_mean_size": 21.3, "mean_absolute_difference_in_changes_between_members_as_percent_of_their_mean_size": 17.7}, "rev-vdW-DF2 against HSE06": {"on_each_member's_sign": {"agree": 15, "disagree": 0, "too_close_to_tell": 2}, "on_each_pair's_order": {"agree": 126, "disagree": 3, "too_close_to_tell": 7}, "mean_difference": -0.104, "mean_absolute_difference_as_percent_of_the_mean_size": 22.6, "mean_absolute_difference_in_changes_between_members_as_percent_of_their_mean_size": 34.2}}}, {"quantity": "the (+1/0) level, in eV above the middle of each method's own gap", "methods_and_checks": ["Plane-wave DFT, of single defects or pairs in free-standing monolayers, in cells of 72 to 252 sites at Γ, with no spin–orbit coupling. Each charge's lowest shape and spin was searched for, and charged cells are corrected to a lone defect. HSE06, r²SCAN+rVV10 and rev-vdW-DF2 are relaxed on their own lattices. The screened hybrid, whose exact exchange follows the sheet's screening, is a single point on HSE06's structure. X_Y is X on a site of Y, v a vacancy, ad an adatom and i an interstitial. The levels missed their lab check, by about 15% of the gap against 12 that were measured on substrates, and ordered those no better than chance. HSE06's type of doping was right in 24 of 26 cases. No formation energy was checked against a measurement."], "members": [{"member": "Mn_W in WS₂", "note": "HSE06's gap is 2.36 eV.", "HSE06": -0.69, "screened hybrid": -0.49, "r²SCAN+rVV10": -0.5, "rev-vdW-DF2": -0.32}, {"member": "Mn_W in WSe₂", "note": "HSE06's gap is 2.08 eV.", "HSE06": -0.61, "screened hybrid": -0.46, "r²SCAN+rVV10": -0.5, "rev-vdW-DF2": -0.37}, {"member": "Mn_Mo in MoSe₂", "note": "HSE06's gap is 1.98 eV.", "HSE06": -0.44, "screened hybrid": -0.4, "r²SCAN+rVV10": -0.4, "rev-vdW-DF2": -0.29}, {"member": "Mn_Mo in MoTe₂", "note": "HSE06's gap is 1.57 eV.", "HSE06": -0.38, "screened hybrid": -0.31, "r²SCAN+rVV10": -0.34, "rev-vdW-DF2": -0.35}, {"member": "Mn_B in h-BN", "note": "HSE06's gap is 5.67 eV.", "HSE06": -2.22, "screened hybrid": -2.08, "r²SCAN+rVV10": -2.03, "rev-vdW-DF2": -1.59}, {"member": "Mn_In in InSe", "note": "HSE06's gap is 2.27 eV.", "HSE06": -0.63, "screened hybrid": -0.81, "r²SCAN+rVV10": -1.13, "rev-vdW-DF2": -1.02}, {"member": "Mn_Hf in HfS₂", "note": "HSE06's gap is 2.18 eV. In HSE06 and the screened hybrid the perfect sheet's own level for trapped holes is deeper than this one or within 0.2 eV of it, so in this step the defect holds them little better, if at all. At the charge +1 the carrier is lower when spread over the cell in HSE06 and r²SCAN+rVV10, where a higher state that holds it is counted. In HSE06 the charge +1 is never the lowest (negative U).", "HSE06": -1.45, "screened hybrid": -1.73, "r²SCAN+rVV10": -2.08, "rev-vdW-DF2": -2.1}, {"member": "Mn_Zr in ZrS₂", "note": "HSE06's gap is 2.05 eV. In HSE06 and the screened hybrid the perfect sheet's own level for trapped holes is deeper than this one or within 0.2 eV of it, so in this step the defect holds them little better, if at all. At the charge +1 the carrier is lower when spread over the cell in r²SCAN+rVV10, where a higher state that holds it is counted. In HSE06 the charge +1 is never the lowest (negative U).", "HSE06": -1.01, "screened hybrid": -1.35, "r²SCAN+rVV10": -1.61, "rev-vdW-DF2": -1.7}, {"member": "Mn_Hf in HfSe₂", "note": "No such level was found in or near the gap."}, {"member": "Mn_Zr in ZrSe₂", "note": "No such level was found in or near the gap."}, {"member": "Mn_Pt in PtSe₂", "note": "HSE06's gap is 1.98 eV. The defect overlaps its images, so this value depends on the cell's size.", "HSE06": -1.18, "screened hybrid": -1.12}, {"member": "Mn_Pt in PtS₂", "note": "HSE06's gap is 2.69 eV. In HSE06 the perfect sheet's own level for trapped holes is deeper than this one or within 0.2 eV of it, so in this step the defect holds them little better, if at all.", "HSE06": -1.57, "screened hybrid": -1.5, "r²SCAN+rVV10": -1.37, "rev-vdW-DF2": -1.23}, {"member": "Mn_Sn in SnS₂", "note": "HSE06's gap is 2.52 eV. At the charge +1 the carrier is lower when spread over the cell in r²SCAN+rVV10, where a higher state that holds it is counted.", "HSE06": -0.73, "screened hybrid": -0.98, "r²SCAN+rVV10": -1.43, "rev-vdW-DF2": -1.35}, {"member": "Mn_Pd in PdSe₂", "note": "HSE06's gap is 2.21 eV.", "HSE06": -0.84, "screened hybrid": -0.68, "r²SCAN+rVV10": -0.55, "rev-vdW-DF2": -0.28}, {"member": "Mn_Mo in MoSSe", "note": "HSE06's gap is 2.10 eV.", "HSE06": -0.41, "screened hybrid": -0.37, "r²SCAN+rVV10": -0.37, "rev-vdW-DF2": -0.23}, {"member": "Mn_W in WSSe", "note": "HSE06's gap is 2.24 eV.", "HSE06": -0.66, "screened hybrid": -0.48, "r²SCAN+rVV10": -0.46, "rev-vdW-DF2": -0.32}, {"member": "Mn_W in WTe₂", "note": "HSE06's gap is 1.53 eV.", "HSE06": -0.42, "screened hybrid": -0.39, "r²SCAN+rVV10": -0.39, "rev-vdW-DF2": -0.38}], "agreement": {"margin": 0.1, "all methods": {"on_each_member's_sign": {"agree": 15, "disagree": 0}, "on_each_pair's_order": {"agree": 63, "disagree": 8, "too_close_to_tell": 34}}, "screened hybrid against HSE06": {"on_each_member's_sign": {"agree": 15, "disagree": 0}, "on_each_pair's_order": {"agree": 79, "disagree": 4, "too_close_to_tell": 22}, "mean_difference": 0.006, "mean_absolute_difference_as_percent_of_the_mean_size": 16.5, "mean_absolute_difference_in_changes_between_members_as_percent_of_their_mean_size": 34.9}, "r²SCAN+rVV10 against HSE06": {"on_each_member's_sign": {"agree": 14, "disagree": 0}, "on_each_pair's_order": {"agree": 62, "disagree": 4, "too_close_to_tell": 25}, "mean_difference": -0.0786, "mean_absolute_difference_as_percent_of_the_mean_size": 31.2, "mean_absolute_difference_in_changes_between_members_as_percent_of_their_mean_size": 68.1}, "rev-vdW-DF2 against HSE06": {"on_each_member's_sign": {"agree": 14, "disagree": 0}, "on_each_pair's_order": {"agree": 51, "disagree": 7, "too_close_to_tell": 33}, "mean_difference": 0.0379, "mean_absolute_difference_as_percent_of_the_mean_size": 43.4, "mean_absolute_difference_in_changes_between_members_as_percent_of_their_mean_size": 90.8}}}, {"quantity": "the (0/-1) level, in eV above the middle of each method's own gap", "methods_and_checks": ["Plane-wave DFT, of single defects or pairs in free-standing monolayers, in cells of 72 to 252 sites at Γ, with no spin–orbit coupling. Each charge's lowest shape and spin was searched for, and charged cells are corrected to a lone defect. HSE06, r²SCAN+rVV10 and rev-vdW-DF2 are relaxed on their own lattices. The screened hybrid, whose exact exchange follows the sheet's screening, is a single point on HSE06's structure. X_Y is X on a site of Y, v a vacancy, ad an adatom and i an interstitial. The levels missed their lab check, by about 15% of the gap against 12 that were measured on substrates, and ordered those no better than chance. HSE06's type of doping was right in 24 of 26 cases. No formation energy was checked against a measurement."], "members": [{"member": "Mn_W in WS₂", "note": "HSE06's gap is 2.36 eV.", "HSE06": 0.42, "screened hybrid": 0.45, "r²SCAN+rVV10": 0.52, "rev-vdW-DF2": 0.66}, {"member": "Mn_W in WSe₂", "note": "HSE06's gap is 2.08 eV.", "HSE06": 0.33, "screened hybrid": 0.36, "r²SCAN+rVV10": 0.37, "rev-vdW-DF2": 0.5}, {"member": "Mn_Mo in MoSe₂", "note": "HSE06's gap is 1.98 eV.", "HSE06": 0.36, "screened hybrid": 0.4, "r²SCAN+rVV10": 0.4, "rev-vdW-DF2": 0.53}, {"member": "Mn_Mo in MoTe₂", "note": "HSE06's gap is 1.57 eV.", "HSE06": 0.16, "screened hybrid": 0.24, "r²SCAN+rVV10": 0.26, "rev-vdW-DF2": 0.38}, {"member": "Mn_B in h-BN", "note": "HSE06's gap is 5.67 eV.", "HSE06": 0.53, "screened hybrid": 0.67, "r²SCAN+rVV10": 0.58, "rev-vdW-DF2": 0.94}, {"member": "Mn_In in InSe", "note": "HSE06's gap is 2.27 eV.", "HSE06": 0.13, "screened hybrid": 0.16, "r²SCAN+rVV10": 0.17, "rev-vdW-DF2": 0.43}, {"member": "Mn_Hf in HfS₂", "note": "HSE06's gap is 2.18 eV.", "HSE06": -0.09, "screened hybrid": -0.01, "r²SCAN+rVV10": 0.22, "rev-vdW-DF2": 0.44}, {"member": "Mn_Zr in ZrS₂", "note": "HSE06's gap is 2.05 eV.", "HSE06": -0.04, "screened hybrid": 0.07, "r²SCAN+rVV10": 0.29, "rev-vdW-DF2": 0.49}, {"member": "Mn_Hf in HfSe₂", "note": "HSE06's gap is 1.36 eV.", "HSE06": -0.25, "screened hybrid": -0.15, "r²SCAN+rVV10": 0.03, "rev-vdW-DF2": 0.22}, {"member": "Mn_Zr in ZrSe₂", "note": "HSE06's gap is 1.21 eV.", "HSE06": -0.2, "screened hybrid": -0.07, "r²SCAN+rVV10": 0.09, "rev-vdW-DF2": 0.26}, {"member": "Mn_Pt in PtSe₂", "note": "HSE06's gap is 1.98 eV.", "HSE06": 0.39, "screened hybrid": 0.63, "r²SCAN+rVV10": 0.72, "rev-vdW-DF2": 0.88}, {"member": "Mn_Pt in PtS₂", "note": "HSE06's gap is 2.69 eV.", "HSE06": 0.59, "screened hybrid": 0.81, "r²SCAN+rVV10": 0.95, "rev-vdW-DF2": 1.11}, {"member": "Mn_Sn in SnS₂", "note": "HSE06's gap is 2.52 eV.", "HSE06": 0.47, "screened hybrid": 0.55, "r²SCAN+rVV10": 0.85, "rev-vdW-DF2": 1.13}, {"member": "Mn_Pd in PdSe₂", "note": "HSE06's gap is 2.21 eV.", "HSE06": 1.35, "screened hybrid": 1.24, "r²SCAN+rVV10": 1.05, "rev-vdW-DF2": 0.71}, {"member": "Mn_Mo in MoSSe", "note": "HSE06's gap is 2.10 eV.", "HSE06": 0.43, "screened hybrid": 0.48, "r²SCAN+rVV10": 0.48, "rev-vdW-DF2": 0.63}, {"member": "Mn_W in WSSe", "note": "HSE06's gap is 2.24 eV.", "HSE06": 0.4, "screened hybrid": 0.43, "r²SCAN+rVV10": 0.46, "rev-vdW-DF2": 0.59}, {"member": "Mn_W in WTe₂", "note": "HSE06's gap is 1.53 eV.", "HSE06": 0.23, "screened hybrid": 0.25, "r²SCAN+rVV10": 0.26, "rev-vdW-DF2": 0.35}], "agreement": {"margin": 0.1, "all methods": {"on_each_member's_sign": {"agree": 13, "disagree": 2, "too_close_to_tell": 2}, "on_each_pair's_order": {"agree": 83, "disagree": 9, "too_close_to_tell": 44}}, "screened hybrid against HSE06": {"on_each_member's_sign": {"agree": 14, "disagree": 0, "too_close_to_tell": 3}, "on_each_pair's_order": {"agree": 105, "disagree": 0, "too_close_to_tell": 31}, "mean_difference": 0.0765, "mean_absolute_difference_as_percent_of_the_mean_size": 23.9, "mean_absolute_difference_in_changes_between_members_as_percent_of_their_mean_size": 22.2}, "r²SCAN+rVV10 against HSE06": {"on_each_member's_sign": {"agree": 13, "disagree": 0, "too_close_to_tell": 4}, "on_each_pair's_order": {"agree": 96, "disagree": 2, "too_close_to_tell": 38}, "mean_difference": 0.146, "mean_absolute_difference_as_percent_of_the_mean_size": 48.5, "mean_absolute_difference_in_changes_between_members_as_percent_of_their_mean_size": 49.1}, "rev-vdW-DF2 against HSE06": {"on_each_member's_sign": {"agree": 13, "disagree": 2, "too_close_to_tell": 2}, "on_each_pair's_order": {"agree": 86, "disagree": 6, "too_close_to_tell": 44}, "mean_difference": 0.296, "mean_absolute_difference_as_percent_of_the_mean_size": 99.2, "mean_absolute_difference_in_changes_between_members_as_percent_of_their_mean_size": 73.5}}}]}